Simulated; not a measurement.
{"formula": "NbCrMnGa", "space_group": "F-43m", "property": "magnetocrystalline anisotropy and orbital moments", "method": {"name": "r²SCAN with spin–orbit coupling, by second variation with a local stand-in for r²SCAN's exchange–correlation kernel in the spins' response", "program": "dft", "known_error": "Our tests hardly cover such a crystal, and so don't give its error."}, "notes": ["The crystal and its order are cubic, so to second order in the coupling no direction is favoured. The fourth-order constant that is left isn't calculated.", "Orbital moments are means over a site's atoms, within atomic spheres, in second variation, and positive where parallel to the atom's spin.", "The finest k-mesh has 729 points, with 44 empty bands and a smearing of 0.1 eV.", "The remaining notes are on the crystal's structure and ground state.", "r²SCAN puts the magnetic metals Cr, Fe and Co too low in energy beside many of their compounds, so one that has been made can seem unstable, most of all where that element is among its competing phases.", "r²SCAN can give a metal moments that are too large, or that the real one lacks, and can choose the wrong order."], "caution": "Some of these results are doubtful; see the notes after them.", "structure": {"cell": {"a": 6.044}, "sites": [["Nb", "4a", 0, 0, 0], ["Cr", "4c", 0.25, 0.25, 0.25], ["Mn", "4d", 0.75, 0.75, 0.75], ["Ga", "4b", 0.5, 0.5, 0.5]], "relaxed_in": "r²SCAN", "starting_structure": "a calculated one from the Open Quantum Materials Database"}, "values": {"anisotropy_constant_MJ_per_m3": null, "spin_magnetisation_T": 0.63, "orbital_moments_μB": {"spins along a": {"Nb": -0.017, "Cr": -0.013, "Mn": 0.006}}}, "ground_state": {"method": "r²SCAN", "program": "dft", "energy_above_hull_meV_per_atom": 126, "magnetic_order": "ferrimagnetic"}, "notes_on_the_results": {"notes": ["These values may be far off, even in sign, since it is an insulator whose Nb has 0 of one spin's d orbitals, and none of the other's, over 80% full.", "Spin–orbit coupling is added to the collinear state by second variation. In r²SCAN the spin moments within atomic spheres are Nb −0.53, Cr 2.53, Mn 1.07, Ga −0.06 μB. Without spin–orbit coupling, and on a rough k-mesh, the gap is about 0.3 eV, though the ground state's bands touch or overlap between its points."]}, "run_times": {"this_property": ["r²SCAN single point with force-theorem magnetic anisotropy, 2 runs (4 atoms, spin-polarised): 15 s (7×7×7 k-mesh) and 24 s (9×9×9 k-mesh) on 4 vCPUs (AMD EPYC)."]}}